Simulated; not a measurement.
{"subject": "A step of wet etching: the Si–O bond of Si((CH₂)₃NH₂)(OH)₂–OSiH₃, attacked in water by OH⁻, with 3 further water molecules", "context": "The cluster is a free molecule that stands for one site of a low-k film or a silane's monolayer, with no lattice to hold it. The etchant is met in TMAH, KOH and ammonia baths. Clusters and etchants are crossed systematically, so this needn't be a workable etch, and one step's rate isn't a film's etch rate.", "cluster_smiles": "NCCC[Si:1](O)(O)[O:2][SiH3]", "etchant_smiles": "[OH-:3]", "numbered_atoms": "1 is the centre, 2 leaves it, and 3 or an atom like it attacks. Protons on N, O, S and halogens are free to move, so the names are of the starting forms.", "total_charge": -1, "method": {"search": "A learned potential (OrbMol-v2), with a correction for the solvent that we fitted to DFT, searched at random for the complexes, intermediates and saddles, with protons passing directly or by way of the other molecules. It kept only paths on which the named etchant breaks the named bond, though a water may bind the centre too, and which leave the cluster's other bonds whole. So an attack by another of the molecules, on another bond or on a capping group may be faster. Most of that search ran on a quicker network that we taught to copy the potential, which then refined the lowest. All structures are closed shells, so no path by way of radicals, or of the solid's own electrons and holes, was searched.", "structures_and_vibrations": "B3LYP-D4 in PySCF, in a C-PCM continuum of water with SMD's radii (but at least 2 Å for metals), then converged the lowest candidates, followed each saddle downhill to both its ends by relaxations in short steps, and gave the vibrations, by differences of its forces. Its basis is def2-SVP on H to F, and def2-TZVP on heavier atoms without the main groups' f functions, with diffuse functions on N, chalcogens and halogens. Every structure, vibration and energy here is from DFT or beyond. ", "energies": "Final energies are single points by PySCF, in the def2-TZVPD basis with density fitting, in SMD's continuum of water at 25 °C, with SMD18's radii for Br and I and at least 2 Å for each metal. Elements past Kr have def2's scalar-relativistic core potentials, and there is no other relativity, no spin–orbit coupling and no counterpoise correction. The second continuum is C-PCM, with 1.2 times the van der Waals radii (1.32 Å for H, and at least 2.4 Å for metals) and no surface tensions. The values in a vacuum are on the same structures. There most ions with two or more negative charges don't bind their last electrons, which only the basis holds in. CCSD(T) is a composite estimate of its basis limit in a vacuum, with ωB97M-V's solvation energy added: Hartree–Fock in quadruple zeta, MP2's correlation extrapolated from triple and quadruple zeta (both by PySCF), and Psi4's DLPNO-CCSD(T) less its local MP2 in triple zeta, with its normal cut-offs, but for a tight one on pairs and looser ones on triples. The bases are jun-cc-pV(n+d)Z for H, B to F and Al to Cl, cc-pwCVnZ for the d block, and aug-cc-pwCVnZ less its highest diffuse shell for the heavier p block, with core potentials from Cu on. The d block's outer cores and the heavier p block's d shells are correlated, and other cores are frozen. On 14 small reactions of ours, the local approximation was 0.014 eV (0.6% of their mean size) from canonical CCSD(T) on average, and at most 0.04 eV (3%), and bound every complex a little too weakly.", "charges_and_bond_orders": "Charges, Wiberg's bond orders (both in intrinsic atomic orbitals) and frontier levels are ωB97M-V's in SMD. Atoms are numbered by their lines in that point's own structure, and angles are in degrees.", "free_energies": "A free energy adds to each method's energy the zero-point and thermal terms of a rigid rotor and harmonic oscillator, with Grimme's free-rotor entropy for soft modes, at 1 mol/L. Each state is the lowest arrangement that was found for it, with no symmetry number or entropy of conformers, so values are for one bond. Changes of conformer and of hydrogen bonds, the moves of protons away from an intermediate's centre or within the reactants' and products' complexes, and a metal's uptake of water are all taken to be fast.", "barriers_and_rates": "The barrier is the largest rise in free energy along the path, from the separate reactants, their complex, or any intermediate that is reached before that rise's top. B3LYP-D4, with estimated thermal terms, judges which minima off the path are so reached. But where such a minimum seemed deep enough to raise the barrier, and its way in lay within about 30 kJ/mol of that top, ωB97M-V at 25 °C settles it for all methods. Every method's barrier is along the path that is lowest by ωB97M-V, which needn't be its own lowest. Rates are Eyring's, with no tunnelling or recrossing. The continuum is that of pure water at 25 °C at every temperature, which is a rough stand-in for a hot or concentrated bath, and its own entropy is counted in the energy. Bringing molecules together costs a gas's entropy here, so a barrier from the separate reactants probably grows too fast with temperature, by roughly 15 kJ/mol in 100 K, and these rates give no reliable activation energy."}, "known_errors": "These calculations missed their check against measurements, in every method. On 31 measured rates of molecules in water, ωB97M-V's barriers are 13 kJ/mol (17%) off on average, which is over a hundredfold in rate. It orders 49 of 53 clearly different pairs of molecules' rates rightly, but its differences are about as far off as the measured ones are large. Against 19 etch rates of Si, Ge and their compounds, each taken as one site's barrier, it's 27 kJ/mol (30%) off, and orders only 16 of 21 clear pairs rightly, so it doesn't predict selectivities. Its 22 activation energies are 30 kJ/mol (51%) too low on average. No molecule tested an oxidation, fluoride's attack on Si, or any bond of Si or Ge but Si–O, and nothing tested HfO₂, ZrO₂, a low-k film or any III–V compound but AlN. For Si–O bonds, ωB97M-V's barriers are 13 kJ/mol (19%) too high on average for four methylsiloxanes with H₃O⁺ and OH⁻, but 30 (30%) too low against six etch rates of silica. Water's own path also runs in such a bath, so a barrier above water's doesn't mean that this etchant slows the step. In our own tests, three new searches in place of the one, with an earlier and less thorough way of following them up, moved 102 barriers by 4 kJ/mol (6%) on average, 13 of them by over 10, and by at most 26. Converging and vibrating the structures again in a triple-zeta basis on every atom moved 21 smaller cases' barriers by 1.2 kJ/mol (1.4%) on average, and by at most 4. The forces leave out the grid's response. Adding it, on a finer grid, moved 34 structures' free energies by 0.3 kJ/mol on average (0.4% of a typical barrier), and by at most 3.", "separate_reactants": {"about": "The zero of every level is the cluster alone at 1 mol/L, and the etchant together with its waters at 1 mol/L, each in the continuum.", "cluster": {"centre": "Si5", "centre's_charge": 1.84, "centre's_neighbours": [{"atoms": "Si5–O8", "group": "O(Si), which leaves", "length_ang": 1.643, "bond_order": 0.7, "charge": -1.02, "hydrogen_bonds_accepted": 0}, {"atoms": "Si5–C4", "group": "CH₂(C)", "length_ang": 1.858, "bond_order": 0.76, "charge": -0.76, "angle_from_the_leaving_atom": 109}, {"atoms": "Si5–O6", "group": "OH", "length_ang": 1.652, "bond_order": 0.75, "charge": -0.91, "hydrogen_bonds_accepted": 0, "angle_from_the_leaving_atom": 103}, {"atoms": "Si5–O7", "group": "OH", "length_ang": 1.636, "bond_order": 0.78, "charge": -0.97, "hydrogen_bonds_accepted": 0, "angle_from_the_leaving_atom": 111}], "highest_filled_eV": -9.745, "lowest_empty_eV": 0.86}, "etchant_with_its_waters": {"molecules": "OH⁻ + 3 H₂O", "highest_filled_eV": -9.85}}, "mechanism": "associative: the centre takes a new group, and the bond breaks afterwards", "lowest_path_found": [{"point": "the reactants' complex", "molecules": "Si₂C₃H₁₂NO₃⁻ + 4 H₂O", "free_energy_at_25_C_kJ_per_mol": {"ωB97M-V": -5.9, "PBE0-D3(BJ)": -5.8, "r²SCAN-D4": -8.2, "LC-ωPBE-D3(BJ)": -2.4, "ωB97M-V in C-PCM": -7.3}, "energy_without_thermal_terms_by_ωB97M-V_kJ_per_mol": -71.5, "centre": "Si5", "centre's_charge": 1.77, "centre's_neighbours": [{"atoms": "Si5–O8", "group": "O(Si), which leaves", "length_ang": 1.673, "bond_order": 0.66, "charge": -1.02, "hydrogen_bonds_accepted": 0}, {"atoms": "Si5–C4", "group": "CH₂(C)", "length_ang": 1.869, "bond_order": 0.74, "charge": -0.75, "angle_from_the_leaving_atom": 107}, {"atoms": "Si5–O6", "group": "OH", "length_ang": 1.659, "bond_order": 0.72, "charge": -0.94, "hydrogen_bonds_accepted": 1, "angle_from_the_leaving_atom": 105}, {"atoms": "Si5–O7", "group": "O", "length_ang": 1.6, "bond_order": 0.92, "charge": -1.03, "hydrogen_bonds_accepted": 3, "angle_from_the_leaving_atom": 110}]}, {"point": "saddle 1", "what": "Between the two ends of its descents, Si5–O11 forms.", "unstable_mode_per_cm": "178i", "that_mode_mostly_changes": ["Si5–O11"], "free_energy_at_25_C_kJ_per_mol": {"ωB97M-V": 53.2, "PBE0-D3(BJ)": 63.7, "r²SCAN-D4": 55.2, "LC-ωPBE-D3(BJ)": 64.8, "ωB97M-V in C-PCM": 49.3}, "energy_without_thermal_terms_by_ωB97M-V_kJ_per_mol": -27.4, "centre": "Si5", "centre's_charge": 1.77, "centre's_neighbours": [{"atoms": "Si5–O8", "group": "O(Si), which leaves", "length_ang": 1.686, "bond_order": 0.63, "charge": -1.03, "hydrogen_bonds_accepted": 0}, {"atoms": "Si5–C4", "group": "CH₂(C)", "length_ang": 1.872, "bond_order": 0.76, "charge": -0.73, "angle_from_the_leaving_atom": 102}, {"atoms": "Si5–O6", "group": "OH", "length_ang": 1.669, "bond_order": 0.73, "charge": -0.92, "hydrogen_bonds_accepted": 0, "angle_from_the_leaving_atom": 96}, {"atoms": "Si5–O7", "group": "OH", "length_ang": 1.67, "bond_order": 0.72, "charge": -0.91, "hydrogen_bonds_accepted": 0, "angle_from_the_leaving_atom": 97}, {"atoms": "Si5–O11", "group": "OH", "length_ang": 2.38, "bond_order": 0.21, "charge": -0.91, "hydrogen_bonds_accepted": 2, "angle_from_the_leaving_atom": 174}]}, {"point": "intermediate 1", "what": "an adduct", "molecules": "Si₂C₃H₁₄NO₄⁻ + 3 H₂O", "free_energy_at_25_C_kJ_per_mol": {"ωB97M-V": 31.1, "PBE0-D3(BJ)": 43.8, "r²SCAN-D4": 36.2, "LC-ωPBE-D3(BJ)": 41.6, "ωB97M-V in C-PCM": 27.8}, "energy_without_thermal_terms_by_ωB97M-V_kJ_per_mol": -51.1, "centre": "Si5", "centre's_charge": 1.75, "centre's_neighbours": [{"atoms": "Si5–O8", "group": "O(Si), which leaves", "length_ang": 1.788, "bond_order": 0.52, "charge": -1.05, "hydrogen_bonds_accepted": 0}, {"atoms": "Si5–C4", "group": "CH₂(C)", "length_ang": 1.898, "bond_order": 0.73, "charge": -0.72, "angle_from_the_leaving_atom": 94}, {"atoms": "Si5–O6", "group": "OH", "length_ang": 1.705, "bond_order": 0.68, "charge": -0.92, "hydrogen_bonds_accepted": 0, "angle_from_the_leaving_atom": 89}, {"atoms": "Si5–O7", "group": "OH", "length_ang": 1.71, "bond_order": 0.66, "charge": -0.88, "hydrogen_bonds_accepted": 1, "angle_from_the_leaving_atom": 88}, {"atoms": "Si5–O11", "group": "OH", "length_ang": 1.829, "bond_order": 0.5, "charge": -0.86, "hydrogen_bonds_accepted": 2, "angle_from_the_leaving_atom": 175}], "imaginary_modes_counted_as_real_per_cm": ["23i"]}, {"point": "saddle 2", "what": "Between the two ends of its descents, Si5–O8 breaks.", "unstable_mode_per_cm": "178i", "that_mode_mostly_changes": ["Si5–O8"], "free_energy_at_25_C_kJ_per_mol": {"ωB97M-V": 49.0, "PBE0-D3(BJ)": 61.2, "r²SCAN-D4": 50.9, "LC-ωPBE-D3(BJ)": 62.9, "ωB97M-V in C-PCM": 45.4}, "energy_without_thermal_terms_by_ωB97M-V_kJ_per_mol": -34.9, "centre": "Si5", "centre's_charge": 1.8, "centre's_neighbours": [{"atoms": "Si5–O8", "group": "O(Si), which leaves", "length_ang": 2.308, "bond_order": 0.22, "charge": -1.04, "hydrogen_bonds_accepted": 2}, {"atoms": "Si5–C4", "group": "CH₂(C)", "length_ang": 1.872, "bond_order": 0.75, "charge": -0.73, "angle_from_the_leaving_atom": 84}, {"atoms": "Si5–O6", "group": "OH", "length_ang": 1.72, "bond_order": 0.63, "charge": -0.96, "hydrogen_bonds_accepted": 0, "angle_from_the_leaving_atom": 173}, {"atoms": "Si5–O7", "group": "OH", "length_ang": 1.671, "bond_order": 0.71, "charge": -0.9, "hydrogen_bonds_accepted": 0, "angle_from_the_leaving_atom": 80}, {"atoms": "Si5–O10", "group": "OH", "length_ang": 1.663, "bond_order": 0.74, "charge": -0.93, "hydrogen_bonds_accepted": 0, "angle_from_the_leaving_atom": 83}]}, {"point": "the products' complex", "molecules": "SiC₃H₁₁NO₃ + SiH₃O⁻ + 3 H₂O", "free_energy_at_25_C_kJ_per_mol": {"ωB97M-V": -0.9, "PBE0-D3(BJ)": -3.3, "r²SCAN-D4": -8.9, "LC-ωPBE-D3(BJ)": 5.1, "ωB97M-V in C-PCM": -6.4}, "energy_without_thermal_terms_by_ωB97M-V_kJ_per_mol": -73.9, "centre": "Si5", "centre's_charge": 1.82, "centre's_neighbours": [{"atoms": "Si5–O8", "group": "O(Si), which leaves", "length_ang": 3.545, "bond_order": 0, "charge": -1.03, "hydrogen_bonds_accepted": 3}, {"atoms": "Si5–C4", "group": "CH₂(C)", "length_ang": 1.865, "bond_order": 0.75, "charge": -0.76}, {"atoms": "Si5–O6", "group": "OH", "length_ang": 1.638, "bond_order": 0.78, "charge": -0.97, "hydrogen_bonds_accepted": 0}, {"atoms": "Si5–O7", "group": "OH", "length_ang": 1.657, "bond_order": 0.73, "charge": -0.95, "hydrogen_bonds_accepted": 0}, {"atoms": "Si5–O10", "group": "OH", "length_ang": 1.647, "bond_order": 0.75, "charge": -0.93, "hydrogen_bonds_accepted": 1}]}], "barrier": {"at_25_C_kJ_per_mol": {"ωB97M-V": 59.1, "PBE0-D3(BJ)": 69.5, "r²SCAN-D4": 63.4, "LC-ωPBE-D3(BJ)": 67.1, "ωB97M-V in C-PCM": 56.6}, "range_over_the_methods_kJ_per_mol": 12.9, "that_range_as_percent_of_ωB97M-V's_barrier": 22, "by_ωB97M-V_it_runs": "from the reactants' complex to saddle 1", "its_parts_by_ωB97M-V_kJ_per_mol": {"energy_in_a_vacuum": 3.0, "the_continuum": 41.0, "zero_point_energy": 4.7, "thermal_enthalpy": -6.3, "minus_T_times_entropy": 16.6}, "the_same_rise_by_the_structures'_B3LYP-D4_kJ_per_mol": 81.4}, "rates": [{"celsius": 25, "barrier_by_ωB97M-V_kJ_per_mol": 59.1, "log10_of_the_rate_per_second_with_1_mol_per_L_of_etchant": {"ωB97M-V": 2.4, "PBE0-D3(BJ)": 0.6, "r²SCAN-D4": 1.7, "LC-ωPBE-D3(BJ)": 1.0, "ωB97M-V in C-PCM": 2.9}, "log10_of_the_dilute_rate_constant_from_the_separate_reactants_by_ωB97M-V_L_per_mol_s": 3.5}, {"celsius": 80, "barrier_by_ωB97M-V_kJ_per_mol": 65.1, "log10_of_the_rate_per_second_with_1_mol_per_L_of_etchant": {"ωB97M-V": 3.2, "PBE0-D3(BJ)": 1.7, "r²SCAN-D4": 2.9, "LC-ωPBE-D3(BJ)": 1.5, "ωB97M-V in C-PCM": 3.8}}], "net_reaction": {"about": "That bond's reaction with the neutral reagent, between separate molecules in the continuum with no explicit water, each at 1 mol/L but for water, which is pure. Against eight measured equilibria, ωB97M-V's net reactions are 28 kJ/mol (109%) too favourable for the four in which HF replaces a borate's OH, and 6 (47%) off on average for the rest.", "smiles": "NCCC[Si](O)(O)O[SiH3] + O >> NCCC[Si](O)(O)O + O[SiH3]", "free_energy_at_25_C_kJ_per_mol": {"ωB97M-V": 8.7, "PBE0-D3(BJ)": 9.8, "r²SCAN-D4": 8.3, "LC-ωPBE-D3(BJ)": 11.6, "CCSD(T)": 10.7, "ωB97M-V in C-PCM": 8.6}, "energy_without_thermal_terms_by_ωB97M-V_kJ_per_mol": 21.8}, "other_saddles_or_held_points": {"about": "These are the structures' own B3LYP-D4 energies, with no thermal terms, above the reactants' complex. None is on the paths above.", "list": [{"between": ["the products' complex", "an adduct"], "is_a_saddle": true, "energy_kJ_per_mol": 80.6, "changing_bonds_ang": ["Si–O 2.14"]}, {"between": ["intermediate 1", "an adduct"], "is_a_saddle": true, "energy_kJ_per_mol": 87.9, "changing_bonds_ang": ["O–H 1.22", "O–H 1.20"]}, {"between": ["the reactants' complex", "an adduct"], "is_a_saddle": true, "energy_kJ_per_mol": 89.2, "changing_bonds_ang": ["N–H 1.26", "Si–O 2.06", "O–H 1.25"]}]}, "starts_in_the_search": 9899, "series": ["Si(OH)₂R–OSiH₃, in which what changes is the group R on the centre", "Si((CH₂)₃NH₂)(OH)₂–OSiH₃ with each etchant"], "structures_ang": {"the separate cluster": ["N -1.645 1.222 -0.541", "C -1.725 1.026 0.921", "C -0.429 0.479 1.525", "C -0.115 -1.003 1.228", "Si 0.409 -1.446 -0.498", "O 0.758 -3.052 -0.661", "O -0.729 -1.025 -1.596", "O 1.846 -0.723 -0.836", "Si 2.618 0.637 -1.335", "H -0.970 1.961 -0.756", "H -2.544 1.548 -0.900", "H -2.550 0.322 1.120", "H -1.980 1.973 1.430", "H 0.413 1.124 1.210", "H -0.506 0.608 2.617", "H -0.988 -1.626 1.496", "H 0.703 -1.336 1.892", "H 0.031 -3.684 -0.559", "H -1.173 -0.143 -1.300", "H 3.622 0.272 -2.364", "H 3.306 1.265 -0.182", "H 1.648 1.602 -1.910"], "the reactants' complex": ["N -0.058 2.385 2.219", "C 0.061 3.174 0.977", "C -0.669 2.538 -0.210", "C -0.010 1.283 -0.818", "Si -0.051 -0.315 0.151", "O 0.684 -0.097 1.623", "O 0.591 -1.547 -0.642", "O -1.659 -0.622 0.497", "Si -3.067 -1.068 -0.206", "O 3.178 -1.798 -0.947", "O -0.437 -1.939 -3.066", "O 3.442 -0.463 1.516", "O -0.203 -3.989 0.034", "H -1.034 2.369 2.528", "H 0.468 2.833 2.972", "H -0.327 4.198 1.124", "H 1.134 3.269 0.742", "H -1.710 2.317 0.089", "H -0.742 3.316 -0.989", "H -0.500 1.059 -1.783", "H 1.044 1.505 -1.070", "H 0.454 0.838 1.976", "H 2.476 -0.303 1.621", "H -3.058 -2.517 -0.534", "H -3.307 -0.302 -1.457", "H -4.174 -0.799 0.744", "H 3.364 -2.748 -0.900", "H -0.454 -1.067 -3.487", "H 2.175 -1.720 -0.847", "H 3.490 -0.957 0.667", "H -0.038 -1.772 -2.162", "H -1.152 -4.000 -0.155", "H 0.088 -3.061 -0.208"], "saddle 1": ["N 0.393 -1.764 1.969", "C -0.437 -2.177 0.824", "C 0.244 -1.899 -0.517", "C 0.541 -0.420 -0.820", "Si -0.949 0.696 -1.023", "O -0.809 1.931 -2.136", "O -1.975 0.930 0.273", "O -1.981 -0.270 -1.943", "Si -3.422 -1.022 -1.851", "O 3.600 1.135 1.622", "O 0.338 2.248 0.241", "O 2.729 2.430 -0.725", "O 0.949 0.924 2.461", "H -0.056 -2.052 2.841", "H 1.288 -2.260 1.942", "H -0.685 -3.255 0.872", "H -1.393 -1.633 0.887", "H 1.188 -2.473 -0.546", "H -0.393 -2.326 -1.309", "H 1.077 -0.360 -1.785", "H 1.232 -0.011 -0.074", "H -0.217 2.619 -1.794", "H 3.411 1.571 0.761", "H -3.483 -1.961 -0.700", "H -4.541 -0.052 -1.715", "H -3.625 -1.799 -3.101", "H 2.698 1.018 2.009", "H -0.089 3.109 0.363", "H 1.767 2.382 -0.374", "H -1.547 1.475 0.951", "H 2.745 1.840 -1.492", "H 0.675 1.452 1.651", "H 0.724 -0.026 2.240"], "intermediate 1": ["N 0.470 -1.557 2.418", "C -0.448 -1.929 1.326", "C 0.251 -1.961 -0.034", "C 0.790 -0.615 -0.544", "Si -0.451 0.761 -0.958", "O -0.176 1.642 -2.392", "O -1.783 1.180 0.029", "O -1.539 -0.325 -1.871", "Si -1.500 -0.973 -3.354", "O -1.655 1.665 2.741", "O 0.532 1.973 -0.003", "O 3.121 2.316 -0.663", "O 1.110 1.120 2.538", "H 0.003 -1.678 3.319", "H 1.267 -2.199 2.431", "H -0.905 -2.920 1.509", "H -1.272 -1.198 1.312", "H 1.079 -2.693 0.030", "H -0.462 -2.378 -0.762", "H 1.315 -0.804 -1.499", "H 1.564 -0.241 0.141", "H 0.458 2.361 -2.266", "H -1.764 1.505 1.774", "H -2.051 -0.064 -4.399", "H -0.124 -1.354 -3.786", "H -2.329 -2.211 -3.373", "H -0.691 1.519 2.864", "H 0.093 2.831 0.092", "H 2.164 2.183 -0.419", "H -2.576 0.700 -0.247", "H 3.610 1.761 -0.038", "H 0.963 1.452 1.618", "H 0.936 0.132 2.467"], "saddle 2": ["N -1.734 -1.456 1.965", "C -1.521 -0.080 2.453", "C -0.583 0.711 1.539", "C 0.808 0.078 1.368", "Si 1.883 0.982 0.131", "O 2.774 2.053 1.139", "O 3.236 0.183 -0.441", "O 0.887 -0.423 -1.405", "Si 1.713 -1.640 -2.074", "O 1.176 2.167 -0.797", "O -1.597 -1.463 -0.802", "O -3.052 0.620 -1.696", "O -0.533 1.215 -2.886", "H -2.551 -1.869 2.417", "H -0.944 -2.051 2.220", "H -2.502 0.420 2.483", "H -1.125 -0.074 3.487", "H -0.483 1.730 1.950", "H -1.066 0.826 0.556", "H 1.331 0.079 2.341", "H 0.715 -0.972 1.058", "H 2.248 2.748 1.558", "H 4.060 0.537 -0.075", "H 2.321 -2.578 -1.083", "H 2.807 -1.217 -2.999", "H 0.797 -2.483 -2.910", "H 0.553 1.892 -1.498", "H -0.691 -1.089 -0.964", "H -1.691 -1.490 0.197", "H -3.185 1.213 -0.942", "H -2.571 -0.169 -1.318", "H -0.030 0.480 -2.426", "H -1.448 1.121 -2.546"], "the products' complex": ["N -0.132 -3.394 2.394", "C 1.296 -3.053 2.238", "C 1.538 -1.555 2.036", "C 1.145 -0.992 0.654", "Si -0.668 -0.820 0.250", "O -1.467 -2.241 0.404", "O -1.378 0.267 1.279", "O 0.239 1.965 -1.747", "Si 1.785 2.055 -2.203", "O -0.867 -0.323 -1.308", "O -1.833 3.096 -2.914", "O -3.306 0.817 -2.150", "O -0.513 2.777 0.641", "H -0.244 -4.407 2.471", "H -0.488 -3.005 3.271", "H 1.679 -3.608 1.365", "H 1.878 -3.391 3.114", "H 1.025 -0.997 2.840", "H 2.616 -1.383 2.195", "H 1.621 -1.598 -0.139", "H 1.573 0.022 0.547", "H -1.043 -2.791 1.159", "H -1.113 1.212 1.140", "H 2.358 0.713 -2.530", "H 2.661 2.638 -1.139", "H 1.976 2.905 -3.418", "H -0.412 0.564 -1.529", "H -2.039 3.894 -2.405", "H -1.006 2.717 -2.485", "H -2.899 1.664 -2.438", "H -2.534 0.308 -1.819", "H -1.237 3.409 0.514", "H -0.209 2.534 -0.287"]}, "run_times": ["search by a learned potential (OrbMol-v2) plus a model of solvation (33 atoms): 1,188 s on 32 vCPUs (AMD EPYC).", "convergence of saddles, with the descents to their ends, by B3LYP-D4 in C-PCM water, in PySCF, 5 runs (33 atoms): 611 to 991 s each on 16 vCPUs (AMD EPYC, Intel Xeon).", "relaxation of the lowest candidates by B3LYP-D4 in C-PCM water, in PySCF, 3 runs (33 atoms): 445 to 588 s each on 16 vCPUs (AMD EPYC).", "vibrations by B3LYP-D4 in C-PCM water, in PySCF, 5 runs (33 atoms): 686 to 1,115 s each on 32 vCPUs (AMD EPYC, Intel Xeon).", "def2-TZVPD single points in PySCF, in four functionals in SMD water, and in ωB97M-V also in C-PCM and a vacuum, 7 runs (33 atoms): 646 to 1,023 s each on 8 vCPUs (AMD EPYC, Intel Xeon).", "search by a learned potential (OrbMol-v2) plus a model of solvation, 3 runs (11 to 22 atoms): 266 to 347 s each on 16 vCPUs (AMD EPYC, Intel Xeon).", "relaxation of the lowest candidates by B3LYP-D4 in C-PCM water, in PySCF (22 atoms): 221 s on 8 vCPUs (AMD EPYC).", "vibrations by B3LYP-D4 in C-PCM water, in PySCF, 2 runs (19 to 22 atoms): 216 to 344 s each on 16 vCPUs (AMD EPYC).", "relaxation of the lowest candidates by B3LYP-D4 in C-PCM water, in PySCF, 4 runs (3 to 19 atoms): 17 to 280 s each on 4 vCPUs (AMD EPYC).", "vibrations by B3LYP-D4 in C-PCM water, in PySCF, 3 runs (3 to 11 atoms): 7 to 101 s each on 4 vCPUs (AMD EPYC).", "search by a learned potential (OrbMol-v2) plus a model of solvation, 2 runs (3 to 6 atoms): 10 to 18 s each on 4 vCPUs (AMD EPYC).", "def2-TZVPD single points in PySCF, in four functionals in SMD water, and in ωB97M-V also in C-PCM and a vacuum, 5 runs (3 to 22 atoms): 18 to 472 s each on 4 vCPUs (AMD EPYC, Intel Xeon)."]}